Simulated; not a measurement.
{"title": "The residual resistivity of amorphous Ta2Si", "composition, at.%": {"Ta": 66.7, "Si": 33.3}, "the perfect crystal": "Ta2Si (CuAl2 type), I4/mcm (140)", "series": ["The residual resistivity of amorphous Ta–Si", "The residual resistivity of Ta2Si (CuAl2 type) as it loses its order", "The residual resistivity of amorphous silicides"], "method": "The Kubo–Greenwood formula, summed by our own script on the levels and velocities of plane-wave PAW DFT in VASP 6.6.1, in r²SCAN, PBEsol and LDA, all on structures that PBEsol relaxed at 400 eV on 2×2×2 k-points. Each method has one self-consistent run on each cell, on 8 other inequivalent k-points, at 400 eV, with a Gaussian smearing of 0.1 eV and the PBE PAW datasets Si and Ta. The runs have no spin, and no moments were tried. A periodic cell conducts perfectly by itself, so each one's conductivity, as a mean over directions, was summed with an added scattering rate η of 0.1 to 0.5 eV (a Lorentzian's half width), and fitted to 1/(ρ + aη) + cη. The result is the cells' mean ρ, and the extrapolation is our own. The atoms are at rest, so it leaves out phonons, as well as grain boundaries, surfaces, spin–orbit coupling and localisation beyond the cell.", "structures found by": "Three glasses of 141 atoms in a cube were quenched on the learned potential PET-MAD-XS, which has no spin, with every mass set to 40 u. Each random packing was held at 4200 K for 4 ps, cooled to 1260 K at a fixed volume, in 20 ps, and then further at zero pressure. The learned potential PET-MAD relaxed its atoms, and PBEsol then relaxed those and its volume. That is a far faster quench than any real one, and a deposited film may be less dense, differently ordered, partly crystalline or of several phases.", "our tests": "We haven't tested the size of the glass's cell, or the speed of its quench.", "lab check": "This method missed its lab check on glasses. r²SCAN (or PBEsol, for one with moments) was off by a factor of 1.5 on average, where our limit for passing is 1.35, against the measured resistivities of 14 amorphous alloys of transition metals with Si, Al or N. It was too low for 12 of them, and sevenfold too low for the richest in Si. It also put two of Ti with Si in the wrong order, among three pairs that differ only in composition. All were of two elements, only one had N, and none had Cu, Ru, Rh, Ir, B, C, O or two transition metals.", "results": {"r²SCAN": {"the residual resistivity, in µΩ·cm": 184, "the same from each cell alone, µΩ·cm": [187, 190, 176], "the same from η of 0.2 to 0.6 eV, µΩ·cm": 185, "states at the Fermi level, per eV and atom": 0.5, "energy over the perfect crystal, eV per atom": 0.34}, "PBEsol": {"the residual resistivity, in µΩ·cm": 176, "the same from each cell alone, µΩ·cm": [178, 180, 170], "the same from η of 0.2 to 0.6 eV, µΩ·cm": 176, "states at the Fermi level, per eV and atom": 0.55, "the perfect crystal's states there": 0.51, "energy over the perfect crystal, eV per atom": 0.323}, "LDA": {"the residual resistivity, in µΩ·cm": 173, "the same from each cell alone, µΩ·cm": [175, 178, 167], "the same from η of 0.2 to 0.6 eV, µΩ·cm": 173, "states at the Fermi level, per eV and atom": 0.56, "the perfect crystal's states there": 0.52, "energy over the perfect crystal, eV per atom": 0.318}}, "the methods' range, as % of their mean": 6, "each element's rough share of the states at the Fermi level within the atoms' spheres, in r²SCAN, %": {"Ta": 96, "Si": 4}, "the relaxed cells, in PBEsol": {"density, g/cm³": 13.2, "the perfect crystal's density, g/cm³": 13.7, "swelling over the perfect crystal with as many atoms, % by volume (unsure by 0.5 points or more)": 3.7, "shortest and typical distance from an atom of the first element to the nearest of the second, Å": {"Si–Si": [2.29, 2.62], "Si–Ta": [2.43, 2.54], "Ta–Ta": [2.54, 2.76]}}, "the first cell": {"vectors, Å": [[13.212, 0.0, 0.0], [0.0, 13.212, 0.0], [0.0, 0.0, 13.212]], "atoms, Å": [["Si", 12.06, 12.34, 5.32], ["Si", 7.67, 12.6, 6.85], ["Si", 9.09, 4.86, 3.13], ["Si", 9.28, 13.04, 11.3], ["Si", 7.33, 10.03, 6.61], ["Si", 8.67, 0.09, 9.1], ["Si", 11.35, 7.18, 8.87], ["Si", 0.63, 9.89, 13.03], ["Si", 7.44, 3.31, 1.21], ["Si", 6.24, 6.36, 3.46], ["Si", 10.28, 0.42, 4.26], ["Si", 11.15, 12.31, 9.02], ["Si", 10.9, 5.9, 4.92], ["Si", 2.52, 7.87, 2.69], ["Si", 8.98, 10.14, 0.77], ["Si", 4.4, 7.89, 4.13], ["Si", 12.07, 10.62, 11.58], ["Si", 7.1, 9.59, 9.93], ["Si", 1.72, 0.7, 11.97], ["Si", 5.59, 1.43, 4.16], ["Si", 6.39, 0.9, 9.25], ["Si", 3.2, 7.12, 7.75], ["Si", 10.1, 3.9, 9.39], ["Si", 0.66, 9.26, 7.37], ["Si", 12.13, 8.72, 2.9], ["Si", 11.65, 6.18, 13.0], ["Si", 11.1, 10.96, 7.03], ["Si", 5.91, 2.97, 7.95], ["Si", 2.82, 11.69, 9.6], ["Si", 4.86, 7.84, 12.36], ["Si", 11.85, 1.19, 12.39], ["Si", 2.65, 11.74, 1.62], ["Si", 8.42, 2.67, 10.71], ["Si", 4.79, 12.51, 2.42], ["Si", 3.67, 2.72, 3.33], ["Si", 1.08, 3.54, 7.96], ["Si", 1.36, 7.73, 11.85], ["Si", 5.19, 8.38, 8.7], ["Si", 4.35, 11.61, 5.92], ["Si", 11.09, 2.81, 7.46], ["Si", 5.14, 2.97, 13.17], ["Si", 8.71, 10.17, 3.18], ["Si", 1.03, 4.29, 4.0], ["Si", 1.07, 0.13, 5.83], ["Si", 1.92, 0.79, 9.56], ["Si", 6.92, 6.86, 13.17], ["Si", 11.33, 3.1, 0.97], ["Ta", 10.82, 1.5, 9.92], ["Ta", 6.89, 8.76, 4.39], ["Ta", 3.32, 0.22, 4.36], ["Ta", 0.68, 12.45, 3.44], ["Ta", 5.55, 5.14, 1.31], ["Ta", 9.51, 10.3, 11.39], ["Ta", 2.98, 3.82, 0.99], ["Ta", 4.89, 9.19, 6.24], ["Ta", 4.39, 5.21, 11.83], ["Ta", 2.94, 6.49, 0.48], ["Ta", 5.45, 0.71, 6.67], ["Ta", 12.52, 7.15, 6.61], ["Ta", 10.21, 0.38, 6.89], ["Ta", 5.23, 8.01, 1.73], ["Ta", 2.13, 5.28, 6.29], ["Ta", 3.39, 7.48, 10.35], ["Ta", 6.68, 0.91, 1.83], ["Ta", 3.39, 0.98, 0.74], ["Ta", 10.86, 6.61, 2.27], ["Ta", 10.01, 5.88, 10.84], ["Ta", 7.66, 4.84, 9.22], ["Ta", 9.89, 5.54, 7.41], ["Ta", 7.83, 12.27, 13.2], ["Ta", 8.3, 6.36, 5.04], ["Ta", 6.45, 11.95, 4.43], ["Ta", 12.03, 8.03, 11.27], ["Ta", 2.47, 4.96, 9.61], ["Ta", 0.39, 2.58, 10.53], ["Ta", 11.68, 3.94, 3.35], ["Ta", 2.5, 11.58, 12.2], ["Ta", 1.0, 9.96, 2.59], ["Ta", 8.89, 10.86, 8.45], ["Ta", 0.38, 7.59, 1.03], ["Ta", 2.01, 2.52, 5.65], ["Ta", 1.04, 5.18, 11.93], ["Ta", 9.76, 8.54, 6.95], ["Ta", 0.26, 4.85, 1.42], ["Ta", 3.04, 2.8, 11.49], ["Ta", 9.33, 11.32, 5.28], ["Ta", 13.17, 1.27, 7.89], ["Ta", 0.81, 7.38, 9.09], ["Ta", 0.64, 2.48, 0.18], ["Ta", 0.3, 12.6, 0.65], ["Ta", 6.69, 3.83, 3.75], ["Ta", 3.09, 9.29, 0.31], ["Ta", 3.03, 13.1, 7.46], ["Ta", 11.69, 0.81, 2.03], ["Ta", 9.25, 1.73, 13.13], ["Ta", 1.93, 10.86, 5.58], ["Ta", 11.76, 9.74, 9.1], ["Ta", 10.69, 12.16, 0.08], ["Ta", 4.33, 0.18, 10.73], ["Ta", 12.61, 4.37, 6.11], ["Ta", 3.87, 10.31, 3.53], ["Ta", 9.29, 7.68, 12.72], ["Ta", 2.18, 8.04, 5.48], ["Ta", 9.51, 4.91, 0.58], ["Ta", 9.66, 3.39, 5.35], ["Ta", 11.42, 9.34, 0.58], ["Ta", 6.57, 1.22, 12.04], ["Ta", 5.62, 11.47, 8.25], ["Ta", 0.55, 11.75, 7.99], ["Ta", 8.5, 2.38, 7.99], ["Ta", 10.16, 8.41, 4.33], ["Ta", 4.97, 5.33, 8.46], ["Ta", 12.51, 4.92, 9.07], ["Ta", 8.2, 7.88, 2.03], ["Ta", 5.56, 3.3, 10.43], ["Ta", 12.32, 1.75, 5.03], ["Ta", 1.14, 1.97, 2.84], ["Ta", 6.52, 10.63, 1.97], ["Ta", 6.9, 11.95, 10.71], ["Ta", 13.05, 12.73, 10.62], ["Ta", 3.52, 5.41, 3.48], ["Ta", 9.12, 8.06, 9.62], ["Ta", 7.95, 1.16, 4.99], ["Ta", 7.18, 4.43, 6.43], ["Ta", 5.09, 11.93, 13.06], ["Ta", 6.59, 7.07, 10.51], ["Ta", 3.05, 9.73, 8.09], ["Ta", 7.37, 4.55, 12.15], ["Ta", 11.28, 11.24, 2.84], ["Ta", 4.58, 10.04, 10.79], ["Ta", 0.13, 6.71, 3.98], ["Ta", 11.44, 3.77, 11.74], ["Ta", 1.25, 9.84, 10.37], ["Ta", 8.86, 12.65, 2.43], ["Ta", 6.83, 9.51, 12.62], ["Ta", 5.09, 6.25, 5.85], ["Ta", 4.61, 3.41, 5.77], ["Ta", 9.36, 2.33, 2.67], ["Ta", 7.21, 7.26, 7.44], ["Ta", 3.4, 2.58, 8.39], ["Ta", 12.53, 9.77, 5.22]]}, "run_times": ["melting and quenching, on the learned potential PET-MAD-XS, 3 runs (141 atoms): 713 to 1,063 s each on 4 vCPUs (AMD EPYC, Intel Xeon).", "relaxations with the learned potential PET-MAD, and not DFT, 4 runs (141 to 210 atoms): 24 to 42 s each on 4 vCPUs (AMD EPYC, Intel Xeon).", "PBEsol relaxation, in VASP, 4 runs (141 to 210 atoms): 982 to 1,498 s each on 32 vCPUs (AMD EPYC, Intel Xeon).", "r²SCAN single point with optical matrix elements, in VASP, 6 runs (141 to 210 atoms): 820 to 4,823 s each on 32 vCPUs (AMD EPYC).", "PBEsol single point with optical matrix elements, in VASP, 6 runs (141 to 210 atoms): 416 to 1,748 s each on 32 vCPUs (AMD EPYC, Intel Xeon).", "LDA single point with optical matrix elements, in VASP, 6 runs (141 to 210 atoms): 531 to 1,965 s each on 32 vCPUs (AMD EPYC, Intel Xeon)."]}